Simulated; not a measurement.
{"formula": "VPtB", "space_group": "Cmcm", "property": "orbital make-up of the electronic states", "method": {"name": "r²SCAN, with Löwdin's projections of the states", "program": "our DFT code", "known_error": "In our tests on 61 crystals, our DFT code and VASP agreed within 0.05 eV on a centre and 1 point on a share nine times in ten, but another choice of orbitals often changes a share by 10 to 60% of itself, and typically moves a centre by 0.1 eV, or by 0.3 for an early metal's d and 0.7 for a metal's p."}, "notes": ["Our DFT code projects the states on free atoms' orbitals, made orthogonal by Löwdin's method, and our own script averages over energy, so counts and shares are approximate.", "A shell's centre is the mean energy of the middle 80% of its filled states, over all its element's atoms, and its marks are the means around their 10% and 90% points. Its count includes its share of the bonds, so a formally empty shell has one too.", "Energies are from the Fermi level, and states are counted down to −12 eV, or −17 for V 3d and B 2p. A shell may have gaps between its marks, so its centre is a mean and needn't be a level. Weight in a distant band can pull a mark far out, and the centre too.", "Densities of states are of both spins, and are converged to about 5%, except beside narrow peaks and in dips. Those at the Fermi level are averaged over about 0.1 eV, so beside a steep edge they take in its tail.", "The rest of the states lies in shells that aren't named, such as most elements' outer s, or in no orbital, as between the atoms. Most metals' empty p shells aren't projected on, so their neighbours' counts and shares take in part of that weight.", "These states are calculated without spin–orbit coupling, which would split Pt 5d."], "structure": {"cell": {"a": 3.122, "b": 14.714, "c": 2.924}, "sites": [["V", "4c", 0, 0.0786, 0.25], ["Pt", "4c", 0, 0.3146, 0.25], ["B", "4c", 0, 0.4693, 0.25]], "relaxed_in": "r²SCAN", "starting_structure": "a calculated one, made by putting other elements into a structure from the Materials Project or the Crystallography Open Database and relaxing it with the learned potential PET-OMat"}, "values": {"filled_shells": {"V 3d": {"electrons_per_atom": 3.9, "centre_eV": -2.86, "lower_mark_eV": -6.5, "upper_mark_eV": -0.4}, "Pt 5d": {"electrons_per_atom": 8.9, "centre_eV": -3.78, "lower_mark_eV": -6.0, "upper_mark_eV": -1.2}, "B 2p": {"electrons_per_atom": 2.6, "centre_eV": -5.41, "lower_mark_eV": -9.6, "upper_mark_eV": -2.2}}, "states_at_the_fermi_level_per_eV_per_atom": 0.58, "mean_states_per_eV_per_atom_in_ranges_from_the_fermi_level": {"−1.5 to 0 eV": 0.6, "−0.3 to 0 eV": 0.58, "0 to 0.3 eV": 0.59, "0 to 1.5 eV": 0.8}, "shares_at_the_fermi_level_percent": {"V 3d": 62, "Pt 5d": 27, "B 2p": 4, "the rest": 7}, "states_at_the_fermi_level_per_eV_per_atom_of_its_element": {"V 3d": 1.07, "Pt 5d": 0.47, "B 2p": 0.07}}, "ground_state": {"method": "r²SCAN", "program": "our DFT code", "energy_above_hull_meV_per_atom": 38, "magnetic_order": "none"}, "notes_on_the_results": {"notes": ["Within 1.5 eV of the Fermi level the density of states, per eV and atom and averaged over about 0.1 eV, is highest (1.20) at +1.20 eV. Within 1.5 eV of the Fermi level it is lowest (0.46) at −0.35 eV."]}, "run_times": {"this_property": ["Our DFT code, r²SCAN single point with density of states (6 atoms, 12×12×12 k-mesh, 9,702-point k-mesh for the density of states): 23 s on 16 vCPUs (AMD EPYC)."]}}